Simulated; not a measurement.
{"subject": "A step of wet etching: the Si–O bond of SiF–O at a bridgehead of the cage Si(OSiH₂O)₃SiH, attacked in water by H₃PO₄, with 3 further water molecules", "context": "The cluster is a free molecule that stands for one site of SiO₂, with no lattice to hold it. The etchant is met in hot phosphoric acid. Clusters and etchants are crossed systematically, so this needn't be a workable etch, and one step's rate isn't a film's etch rate.", "cluster_smiles": "F[Si:1]12O[SiH2]O[SiH](O[SiH2]O1)O[SiH2][O:2]2", "etchant_smiles": "[OH:3]P(O)(O)=O", "numbered_atoms": "1 is the centre, 2 leaves it, and 3 or an atom like it attacks. Protons on N, O, S and halogens are free to move, so the names are of the starting forms.", "total_charge": 0, "method": {"search": "A learned potential (OrbMol-v2), with a correction for the solvent that we fitted to DFT, searched at random for the complexes, intermediates and saddles, with protons passing directly or by way of the other molecules. It kept only paths on which the named etchant breaks the named bond, though a water may bind the centre too, and which leave the cluster's other bonds whole. So an attack by another of the molecules, on another bond or on a capping group may be faster. Most of that search ran on a quicker network that we taught to copy the potential, which then refined the lowest. All structures are closed shells, so no path by way of radicals, or of the solid's own electrons and holes, was searched.", "structures_and_vibrations": "B3LYP-D4 in PySCF, in a C-PCM continuum of water with SMD's radii (but at least 2 Å for metals), then converged the lowest candidates, followed each saddle downhill to both its ends by relaxations in short steps, and gave the vibrations, by differences of its forces. Its basis is def2-SVP on H to F, and def2-TZVP on heavier atoms without the main groups' f functions, with diffuse functions on N, chalcogens and halogens. Every structure, vibration and energy here is from DFT or beyond. ", "energies": "Final energies are single points by PySCF, in the def2-TZVPD basis with density fitting, in SMD's continuum of water at 25 °C, with SMD18's radii for Br and I and at least 2 Å for each metal. Elements past Kr have def2's scalar-relativistic core potentials, and there is no other relativity, no spin–orbit coupling and no counterpoise correction. The second continuum is C-PCM, with 1.2 times the van der Waals radii (1.32 Å for H, and at least 2.4 Å for metals) and no surface tensions. The values in a vacuum are on the same structures. There most ions with two or more negative charges don't bind their last electrons, which only the basis holds in.", "charges_and_bond_orders": "Charges, Wiberg's bond orders (both in intrinsic atomic orbitals) and frontier levels are ωB97M-V's in SMD. Atoms are numbered by their lines in that point's own structure, and angles are in degrees.", "free_energies": "A free energy adds to each method's energy the zero-point and thermal terms of a rigid rotor and harmonic oscillator, with Grimme's free-rotor entropy for soft modes, at 1 mol/L. Each state is the lowest arrangement that was found for it, with no symmetry number or entropy of conformers, so values are for one bond. Changes of conformer and of hydrogen bonds, the moves of protons away from an intermediate's centre or within the reactants' and products' complexes, and a metal's uptake of water are all taken to be fast.", "barriers_and_rates": "The barrier is the largest rise in free energy along the path, from the separate reactants, their complex, or any intermediate that is reached before that rise's top. B3LYP-D4, with estimated thermal terms, judges which minima off the path are so reached. But where such a minimum seemed deep enough to raise the barrier, and its way in lay within about 30 kJ/mol of that top, ωB97M-V at 25 °C settles it for all methods. Every method's barrier is along the path that is lowest by ωB97M-V, which needn't be its own lowest. Rates are Eyring's, with no tunnelling or recrossing. The continuum is that of pure water at 25 °C at every temperature, which is a rough stand-in for a hot or concentrated bath, and its own entropy is counted in the energy. Bringing molecules together costs a gas's entropy here, so a barrier from the separate reactants probably grows too fast with temperature, by roughly 15 kJ/mol in 100 K, and these rates give no reliable activation energy."}, "known_errors": "These calculations missed their check against measurements, in every method. On 31 measured rates of molecules in water, ωB97M-V's barriers are 13 kJ/mol (17%) off on average, which is over a hundredfold in rate. It orders 49 of 53 clearly different pairs of molecules' rates rightly, but its differences are about as far off as the measured ones are large. Against 19 etch rates of Si, Ge and their compounds, each taken as one site's barrier, it's 27 kJ/mol (30%) off, and orders only 16 of 21 clear pairs rightly, so it doesn't predict selectivities. Its 22 activation energies are 30 kJ/mol (51%) too low on average. No molecule tested an oxidation, fluoride's attack on Si, or any bond of Si or Ge but Si–O, and nothing tested HfO₂, ZrO₂, a low-k film or any III–V compound but AlN. For Si–O bonds, ωB97M-V's barriers are 13 kJ/mol (19%) too high on average for four methylsiloxanes with H₃O⁺ and OH⁻, but 30 (30%) too low against six etch rates of silica. In our own tests, three new searches in place of the one, with an earlier and less thorough way of following them up, moved 102 barriers by 4 kJ/mol (6%) on average, 13 of them by over 10, and by at most 26. Converging and vibrating the structures again in a triple-zeta basis on every atom moved 21 smaller cases' barriers by 1.2 kJ/mol (1.4%) on average, and by at most 4. The forces leave out the grid's response. Adding it, on a finer grid, moved 34 structures' free energies by 0.3 kJ/mol on average (0.4% of a typical barrier), and by at most 3.", "separate_reactants": {"about": "The zero of every level is the cluster alone at 1 mol/L, and the etchant together with its waters at 1 mol/L, each in the continuum.", "cluster": {"centre": "Si2", "centre's_charge": 2.01, "centre's_neighbours": [{"atoms": "Si2–O12", "group": "O(Si), which leaves", "length_ang": 1.615, "bond_order": 0.74, "charge": -1.01, "hydrogen_bonds_accepted": 0}, {"atoms": "Si2–F1", "group": "F", "length_ang": 1.591, "bond_order": 0.66, "charge": -0.57, "hydrogen_bonds_accepted": 0, "angle_from_the_leaving_atom": 108}, {"atoms": "Si2–O3", "group": "O(Si)", "length_ang": 1.615, "bond_order": 0.74, "charge": -1.01, "hydrogen_bonds_accepted": 0, "angle_from_the_leaving_atom": 111}, {"atoms": "Si2–O9", "group": "O(Si)", "length_ang": 1.615, "bond_order": 0.74, "charge": -1.01, "hydrogen_bonds_accepted": 0, "angle_from_the_leaving_atom": 111}], "highest_filled_eV": -10.83, "lowest_empty_eV": 0.785}, "etchant_with_its_waters": {"molecules": "H₃PO₄ + 3 H₂O", "highest_filled_eV": -11.023, "imaginary_modes_counted_as_real_per_cm": ["14i"]}}, "mechanism": "associative: the centre takes a new group, and the bond breaks afterwards", "lowest_path_found": [{"point": "the reactants' complex", "molecules": "Si₅H₇O₆F + H₃PO₄ + 3 H₂O", "free_energy_at_25_C_kJ_per_mol": {"ωB97M-V": 32.5, "PBE0-D3(BJ)": 32.8, "r²SCAN-D4": 29.8, "LC-ωPBE-D3(BJ)": 31.0, "ωB97M-V in C-PCM": 33.9}, "energy_without_thermal_terms_by_ωB97M-V_kJ_per_mol": -32.9, "centre": "Si2", "centre's_charge": 2.0, "centre's_neighbours": [{"atoms": "Si2–O12", "group": "O(Si), which leaves", "length_ang": 1.624, "bond_order": 0.72, "charge": -1.01, "hydrogen_bonds_accepted": 1}, {"atoms": "Si2–F1", "group": "F", "length_ang": 1.591, "bond_order": 0.66, "charge": -0.56, "hydrogen_bonds_accepted": 0, "angle_from_the_leaving_atom": 107}, {"atoms": "Si2–O3", "group": "O(Si)", "length_ang": 1.61, "bond_order": 0.75, "charge": -1.01, "hydrogen_bonds_accepted": 0, "angle_from_the_leaving_atom": 111}, {"atoms": "Si2–O9", "group": "O(Si)", "length_ang": 1.614, "bond_order": 0.74, "charge": -1.01, "hydrogen_bonds_accepted": 0, "angle_from_the_leaving_atom": 110}]}, {"point": "saddle 1", "what": "Between the two ends of its descents, Si2–O17 forms.", "unstable_mode_per_cm": "102i", "that_mode_mostly_changes": ["Si2–O17"], "free_energy_at_25_C_kJ_per_mol": {"ωB97M-V": 59.8, "PBE0-D3(BJ)": 61.3, "r²SCAN-D4": 57.8, "LC-ωPBE-D3(BJ)": 58.7, "ωB97M-V in C-PCM": 58.2}, "energy_without_thermal_terms_by_ωB97M-V_kJ_per_mol": -10.8, "centre": "Si2", "centre's_charge": 1.94, "centre's_neighbours": [{"atoms": "Si2–O12", "group": "O(Si), which leaves", "length_ang": 1.65, "bond_order": 0.69, "charge": -1.0, "hydrogen_bonds_accepted": 1}, {"atoms": "Si2–F1", "group": "F", "length_ang": 1.603, "bond_order": 0.64, "charge": -0.57, "hydrogen_bonds_accepted": 0, "angle_from_the_leaving_atom": 117}, {"atoms": "Si2–O3", "group": "O(Si)", "length_ang": 1.632, "bond_order": 0.7, "charge": -1.0, "hydrogen_bonds_accepted": 0, "angle_from_the_leaving_atom": 120}, {"atoms": "Si2–O9", "group": "O(Si)", "length_ang": 1.679, "bond_order": 0.64, "charge": -1.02, "hydrogen_bonds_accepted": 0, "angle_from_the_leaving_atom": 98}, {"atoms": "Si2–O17", "group": "O(P)", "length_ang": 2.183, "bond_order": 0.26, "charge": -0.97, "hydrogen_bonds_accepted": 1, "angle_from_the_leaving_atom": 83}]}, {"point": "intermediate 1", "what": "an adduct", "molecules": "Si₅H₁₀PO₁₀F + 3 H₂O", "free_energy_at_25_C_kJ_per_mol": {"ωB97M-V": 47.6, "PBE0-D3(BJ)": 46.7, "r²SCAN-D4": 42.0, "LC-ωPBE-D3(BJ)": 45.1, "ωB97M-V in C-PCM": 47.7}, "energy_without_thermal_terms_by_ωB97M-V_kJ_per_mol": -21.7, "centre": "Si2", "centre's_charge": 1.92, "centre's_neighbours": [{"atoms": "Si2–O12", "group": "O(Si), which leaves", "length_ang": 1.674, "bond_order": 0.65, "charge": -1.0, "hydrogen_bonds_accepted": 1}, {"atoms": "Si2–F1", "group": "F", "length_ang": 1.636, "bond_order": 0.61, "charge": -0.59, "hydrogen_bonds_accepted": 0, "angle_from_the_leaving_atom": 124}, {"atoms": "Si2–O3", "group": "O(Si)", "length_ang": 1.655, "bond_order": 0.67, "charge": -1.01, "hydrogen_bonds_accepted": 0, "angle_from_the_leaving_atom": 117}, {"atoms": "Si2–O9", "group": "O(Si)", "length_ang": 1.721, "bond_order": 0.58, "charge": -1.02, "hydrogen_bonds_accepted": 0, "angle_from_the_leaving_atom": 93}, {"atoms": "Si2–O17", "group": "O(P)", "length_ang": 1.851, "bond_order": 0.45, "charge": -0.96, "hydrogen_bonds_accepted": 0, "angle_from_the_leaving_atom": 86}]}, {"point": "saddle 2", "what": "Between the two ends of its descents, Si2–O12 breaks and H32 moves from O18 to O12.", "unstable_mode_per_cm": "570i", "that_mode_mostly_changes": ["O12–H32", "O18–H32"], "free_energy_at_25_C_kJ_per_mol": {"ωB97M-V": 61.3, "PBE0-D3(BJ)": 57.5, "r²SCAN-D4": 52.5, "LC-ωPBE-D3(BJ)": 55.1, "ωB97M-V in C-PCM": 68.1}, "energy_without_thermal_terms_by_ωB97M-V_kJ_per_mol": -9.2, "centre": "Si2", "centre's_charge": 1.92, "centre's_neighbours": [{"atoms": "Si2–O12", "group": "O(Si), which leaves", "length_ang": 1.902, "bond_order": 0.41, "charge": -0.92, "hydrogen_bonds_accepted": 1}, {"atoms": "Si2–F1", "group": "F", "length_ang": 1.676, "bond_order": 0.53, "charge": -0.63, "hydrogen_bonds_accepted": 0, "angle_from_the_leaving_atom": 178}, {"atoms": "Si2–O3", "group": "O(Si)", "length_ang": 1.667, "bond_order": 0.65, "charge": -1.0, "hydrogen_bonds_accepted": 1, "angle_from_the_leaving_atom": 88}, {"atoms": "Si2–O9", "group": "O(Si)", "length_ang": 1.644, "bond_order": 0.71, "charge": -1.0, "hydrogen_bonds_accepted": 0, "angle_from_the_leaving_atom": 89}, {"atoms": "Si2–O16", "group": "O(P)", "length_ang": 1.671, "bond_order": 0.65, "charge": -0.96, "hydrogen_bonds_accepted": 0, "angle_from_the_leaving_atom": 88}], "other_changing_bonds": [{"atoms": "O12–H32", "length_ang": 1.223, "bond_order": 0.4}, {"atoms": "O18–H32", "length_ang": 1.198, "bond_order": 0.43}]}, {"point": "the products' complex", "molecules": "Si₅H₁₀PO₁₀F + 3 H₂O", "free_energy_at_25_C_kJ_per_mol": {"ωB97M-V": 16.9, "PBE0-D3(BJ)": 8.6, "r²SCAN-D4": 6.6, "LC-ωPBE-D3(BJ)": 14.4, "ωB97M-V in C-PCM": 15.0}, "energy_without_thermal_terms_by_ωB97M-V_kJ_per_mol": -44.8, "centre": "Si2", "centre's_charge": 2.03, "centre's_neighbours": [{"atoms": "Si2–O12", "group": "OH(Si), which leaves", "length_ang": 4.2, "bond_order": 0, "charge": -0.89, "hydrogen_bonds_accepted": 1}, {"atoms": "Si2–F1", "group": "F", "length_ang": 1.595, "bond_order": 0.65, "charge": -0.57, "hydrogen_bonds_accepted": 0}, {"atoms": "Si2–O3", "group": "O(Si)", "length_ang": 1.601, "bond_order": 0.76, "charge": -1.01, "hydrogen_bonds_accepted": 0}, {"atoms": "Si2–O9", "group": "O(Si)", "length_ang": 1.599, "bond_order": 0.76, "charge": -1.01, "hydrogen_bonds_accepted": 0}, {"atoms": "Si2–O17", "group": "O(P)", "length_ang": 1.632, "bond_order": 0.69, "charge": -0.97, "hydrogen_bonds_accepted": 0}]}], "barrier": {"at_25_C_kJ_per_mol": {"ωB97M-V": 61.3, "PBE0-D3(BJ)": 61.3, "r²SCAN-D4": 57.8, "LC-ωPBE-D3(BJ)": 58.7, "ωB97M-V in C-PCM": 68.1}, "range_over_the_methods_kJ_per_mol": 10.3, "that_range_as_percent_of_ωB97M-V's_barrier": 17, "by_ωB97M-V_it_runs": "from the separate reactants to saddle 2", "its_parts_by_ωB97M-V_kJ_per_mol": {"energy_in_a_vacuum": -60.6, "the_continuum": 51.4, "zero_point_energy": 4.0, "thermal_enthalpy": -5.4, "minus_T_times_entropy": 71.9}, "the_same_rise_by_the_structures'_B3LYP-D4_kJ_per_mol": 52.2}, "rates": [{"celsius": 25, "barrier_by_ωB97M-V_kJ_per_mol": 61.3, "log10_of_the_rate_per_second_with_1_mol_per_L_of_etchant": {"ωB97M-V": 2.1, "PBE0-D3(BJ)": 2.1, "r²SCAN-D4": 2.7, "LC-ωPBE-D3(BJ)": 2.5, "ωB97M-V in C-PCM": 0.9}, "log10_of_the_dilute_rate_constant_from_the_separate_reactants_by_ωB97M-V_L_per_mol_s": 2.1}, {"celsius": 80, "barrier_by_ωB97M-V_kJ_per_mol": 74.1, "log10_of_the_rate_per_second_with_1_mol_per_L_of_etchant": {"ωB97M-V": 1.9, "PBE0-D3(BJ)": 2.0, "r²SCAN-D4": 2.5, "LC-ωPBE-D3(BJ)": 2.4, "ωB97M-V in C-PCM": 0.9}}, {"celsius": 160, "barrier_by_ωB97M-V_kJ_per_mol": 92.5, "log10_of_the_rate_per_second_with_1_mol_per_L_of_etchant": {"ωB97M-V": 1.8, "PBE0-D3(BJ)": 2.0, "r²SCAN-D4": 2.4, "LC-ωPBE-D3(BJ)": 2.3, "ωB97M-V in C-PCM": 1.0}}], "net_reaction": {"about": "That bond's reaction with the neutral reagent, between separate molecules in the continuum with no explicit water, each at 1 mol/L but for water, which is pure. Against eight measured equilibria, ωB97M-V's net reactions are 28 kJ/mol (109%) too favourable for the four in which HF replaces a borate's OH, and 6 (47%) off on average for the rest.", "smiles": "F[Si]12O[SiH2]O[SiH](O[SiH2]O1)O[SiH2]O2 + O=P(O)(O)O >> O=P(O)(O)O[Si]1(F)O[SiH2]O[SiH](O[SiH2]O)O[SiH2]O1", "free_energy_at_25_C_kJ_per_mol": {"ωB97M-V": 16.5, "PBE0-D3(BJ)": 11.5, "r²SCAN-D4": 12.3, "LC-ωPBE-D3(BJ)": 13.5, "ωB97M-V in C-PCM": 20.0}, "energy_without_thermal_terms_by_ωB97M-V_kJ_per_mol": -38.3}, "other_saddles_or_held_points": {"about": "These are the structures' own B3LYP-D4 energies, with no thermal terms, above the reactants' complex. None is on the paths above.", "list": [{"between": ["the reactants' complex", "an adduct"], "is_a_saddle": true, "energy_kJ_per_mol": 34.4, "changing_bonds_ang": ["Si–O 2.41"]}, {"between": ["intermediate 1", "an adduct"], "is_a_saddle": true, "energy_kJ_per_mol": 38.3, "changing_bonds_ang": ["Si–O 3.18"]}, {"between": ["an adduct", "an adduct"], "is_a_saddle": true, "energy_kJ_per_mol": 47.6, "changing_bonds_ang": ["Si–O 2.48"]}]}, "starts_in_the_search": 10309, "series": ["SiF with three bridges to a siloxane cage, in which what changes is the cage", "SiF–O at a bridgehead of the cage Si(OSiH₂O)₃SiH with each etchant"], "structures_ang": {"the separate cluster": ["F 0.180 -1.635 -3.010", "Si 0.095 -0.876 -1.614", "O -0.776 -1.783 -0.601", "Si -1.382 -1.867 0.934", "O -0.910 -0.519 1.744", "Si -0.111 0.903 1.669", "O -0.776 1.813 0.486", "Si -1.095 1.950 -1.119", "O -0.617 0.552 -1.860", "O 1.448 0.605 1.283", "Si 2.484 -0.072 0.204", "O 1.596 -0.675 -1.053", "H -2.853 -1.900 0.855", "H -0.818 -3.055 1.596", "H -0.193 1.598 2.949", "H -0.314 3.067 -1.678", "H -2.546 2.111 -1.314", "H 3.388 0.967 -0.318", "H 3.201 -1.185 0.848"], "the reactants' complex": ["F -1.325 -2.133 2.991", "Si -1.288 -1.713 1.457", "O 0.224 -1.876 0.928", "Si 1.160 -1.919 -0.434", "O 0.296 -1.283 -1.676", "Si -1.199 -0.879 -2.188", "O -2.171 -2.185 -1.987", "Si -2.822 -3.175 -0.851", "O -2.295 -2.666 0.630", "O -1.793 0.327 -1.264", "Si -2.360 0.845 0.180", "O -1.786 -0.169 1.371", "O 1.514 3.267 1.320", "P 1.895 1.747 1.015", "O 0.730 1.286 0.094", "O 1.737 0.944 2.347", "O 3.264 1.593 0.463", "O -0.523 1.251 3.566", "O 0.933 1.805 -2.392", "O 3.528 1.051 -2.219", "H 1.449 -3.333 -0.736", "H 2.384 -1.143 -0.208", "H -1.170 -0.488 -3.592", "H -2.348 -4.552 -1.075", "H -4.290 -3.064 -0.881", "H -3.831 0.728 0.173", "H -1.914 2.212 0.469", "H 3.635 0.095 -2.338", "H 0.780 1.546 -0.901", "H 0.856 1.057 2.848", "H -1.158 0.807 2.973", "H -0.587 0.779 4.411", "H 1.887 1.546 -2.495", "H 0.899 2.753 -2.596", "H 2.181 3.753 1.836", "H 3.506 1.187 -1.240"], "saddle 1": ["F 2.393 1.615 -0.185", "Si 1.580 0.244 -0.014", "O 0.796 -0.330 -1.326", "Si -0.473 -1.270 -1.753", "O -0.558 -2.491 -0.630", "Si 0.578 -3.393 0.157", "O 1.993 -3.255 -0.641", "Si 3.259 -2.198 -0.804", "O 2.889 -0.806 -0.030", "O 0.740 -2.764 1.654", "Si 1.180 -1.419 2.486", "O 1.018 -0.094 1.500", "O -2.409 1.262 0.960", "P -1.096 2.103 0.980", "O -0.475 2.062 2.432", "O -1.546 3.574 0.832", "O -0.092 1.646 -0.040", "O -0.638 2.460 -2.642", "O -2.246 4.291 -1.479", "O -2.501 -1.296 1.232", "H -0.194 -1.823 -3.089", "H -1.749 -0.541 -1.690", "H 0.150 -4.786 0.237", "H 3.466 -1.978 -2.248", "H 4.449 -2.782 -0.160", "H 2.577 -1.560 2.934", "H 0.244 -1.219 3.604", "H -2.358 0.246 1.056", "H 0.194 1.346 2.490", "H -1.882 3.878 -0.112", "H 0.164 2.823 -3.048", "H -0.350 2.116 -1.767", "H -1.705 3.667 -2.035", "H -3.173 4.082 -1.675", "H -2.321 -1.580 2.142", "H -1.908 -1.832 0.672"], "intermediate 1": ["F -0.565 -2.272 1.689", "Si -0.653 -1.162 0.490", "O 0.142 -1.485 -0.925", "Si 0.433 -0.927 -2.430", "O -0.920 -0.190 -3.015", "Si -2.532 -0.071 -2.774", "O -3.135 -1.562 -2.469", "Si -2.915 -2.606 -1.196", "O -2.172 -1.799 -0.007", "O -2.804 0.900 -1.489", "Si -2.695 1.032 0.145", "O -1.276 0.378 0.687", "O 2.973 -0.324 2.608", "P 2.381 -0.777 1.251", "O 2.725 -2.302 1.090", "O 3.131 -0.155 0.056", "O 0.900 -0.477 1.228", "O 2.083 1.880 3.434", "O 2.425 2.160 -0.586", "O 0.509 2.466 1.298", "H 1.509 0.080 -2.431", "H 0.767 -2.084 -3.284", "H -3.167 0.495 -3.962", "H -4.247 -3.050 -0.742", "H -2.109 -3.746 -1.685", "H -3.864 0.396 0.778", "H -2.624 2.470 0.467", "H 2.783 2.549 3.503", "H 2.398 -2.889 1.795", "H 2.837 0.815 -0.237", "H 2.628 0.596 2.976", "H -0.049 3.259 1.312", "H 1.688 2.367 0.048", "H 2.017 2.147 -1.466", "H -0.097 1.705 1.147", "H 1.493 2.184 2.694"], "saddle 2": ["F -0.632 -0.226 -2.516", "Si -0.602 0.158 -0.885", "O -0.195 -1.392 -0.427", "Si -0.883 -2.887 -0.553", "O -2.172 -2.923 0.470", "Si -2.779 -1.953 1.643", "O -3.620 -0.743 0.948", "Si -3.522 0.637 0.056", "O -2.187 0.597 -0.889", "O -1.528 -1.323 2.486", "Si -0.246 -0.310 2.287", "O -0.512 0.642 0.952", "O 2.785 2.244 -1.871", "P 1.849 2.063 -0.633", "O 1.483 3.375 -0.038", "O 0.620 1.261 -1.173", "O 2.572 1.159 0.427", "O -0.665 3.013 1.400", "O 2.729 -1.314 -0.446", "O 3.380 -0.071 -2.860", "H 0.130 -3.863 -0.116", "H -1.368 -3.144 -1.920", "H -3.650 -2.725 2.525", "H -3.467 1.792 0.974", "H -4.701 0.696 -0.826", "H -0.189 0.605 3.441", "H 0.982 -1.109 2.153", "H 3.238 -1.987 0.033", "H 0.130 3.340 0.872", "H 2.729 0.201 0.155", "H 3.066 1.366 -2.316", "H -0.652 1.834 1.187", "H -1.460 3.412 1.007", "H 1.793 -1.586 -0.387", "H 3.226 -0.649 -2.078", "H 4.316 -0.187 -3.088"], "the products' complex": ["F -2.360 -2.142 1.467", "Si -1.591 -0.989 0.679", "O -1.052 -1.576 -0.709", "Si -1.196 -1.763 -2.340", "O -1.994 -0.477 -2.957", "Si -2.136 1.139 -3.131", "O -2.518 1.793 -1.688", "Si -3.056 1.685 -0.150", "O -2.599 0.239 0.490", "O -0.726 1.773 -3.638", "Si 0.858 1.877 -3.189", "O 1.131 0.958 -1.859", "O 0.754 1.132 3.100", "P 0.766 0.545 1.671", "O 0.487 1.560 0.624", "O 2.123 -0.216 1.510", "O -0.341 -0.601 1.654", "O 1.068 -0.475 5.016", "O 2.557 -1.099 -0.834", "O 2.660 -2.116 3.574", "H 0.160 -1.851 -2.904", "H -2.001 -2.968 -2.604", "H -3.177 1.430 -4.117", "H -4.529 1.715 -0.133", "H -2.460 2.775 0.638", "H 1.685 1.320 -4.276", "H 1.156 3.301 -2.926", "H 0.859 0.471 3.905", "H 0.850 1.254 -0.947", "H 2.333 -0.592 0.563", "H 0.232 -0.903 5.262", "H 1.620 -1.186 4.593", "H 3.495 -1.063 -1.078", "H 2.111 -0.405 -1.380", "H 2.286 -2.980 3.343", "H 2.545 -1.567 2.771"]}, "run_times": ["search by a learned potential (OrbMol-v2) plus a model of solvation (36 atoms): 1,200 s on 32 vCPUs (AMD EPYC).", "convergence of saddles, with the descents to their ends, by B3LYP-D4 in C-PCM water, in PySCF, 5 runs (36 atoms): 1,909 to 2,563 s each on 16 vCPUs (AMD EPYC, Intel Xeon).", "relaxation of the lowest candidates by B3LYP-D4 in C-PCM water, in PySCF, 5 runs (27 to 36 atoms): 376 to 1,462 s each on 16 vCPUs (AMD EPYC, Intel Xeon).", "vibrations by B3LYP-D4 in C-PCM water, in PySCF, 13 runs (27 to 36 atoms): 962 to 1,801 s each on 32 vCPUs (AMD EPYC, Intel Xeon).", "def2-TZVPD single points in PySCF, in four functionals in SMD water, and in ωB97M-V also in C-PCM and a vacuum, 9 runs (36 atoms): 954 to 1,335 s each on 16 vCPUs (AMD EPYC, Intel Xeon).", "search by a learned potential (OrbMol-v2) plus a model of solvation, 3 runs (17 to 27 atoms): 26 to 428 s each on 16 vCPUs (AMD EPYC, Intel Xeon).", "relaxation of the lowest candidates by B3LYP-D4 in C-PCM water, in PySCF (19 atoms): 70 s on 8 vCPUs (AMD EPYC).", "vibrations by B3LYP-D4 in C-PCM water, in PySCF, 2 runs (17 to 19 atoms): 212 to 524 s each on 16 vCPUs (AMD EPYC).", "relaxation of the lowest candidates by B3LYP-D4 in C-PCM water, in PySCF, 2 runs (8 to 17 atoms): 66 to 276 s each on 4 vCPUs (AMD EPYC).", "search by a learned potential (OrbMol-v2) plus a model of solvation (8 atoms): 161 s on 4 vCPUs (AMD EPYC).", "vibrations by B3LYP-D4 in C-PCM water, in PySCF (8 atoms): 79 s on 4 vCPUs (AMD EPYC).", "def2-TZVPD single points in PySCF, in four functionals in SMD water, and in ωB97M-V also in C-PCM and a vacuum, 3 runs (8 to 19 atoms): 177 to 671 s each on 4 vCPUs (AMD EPYC).", "def2-TZVPD single points in PySCF, in four functionals in SMD water, and in ωB97M-V also in C-PCM and a vacuum (27 atoms): 832 s on 8 vCPUs (AMD EPYC)."]}